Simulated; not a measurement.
{"material": "amorphous SiO₂/largely crystalline HfO₂ with an oxide layer of 50% Lu and 50% Tl", "family": "dipole layers between amorphous silica and largely crystalline hafnia", "design": {"dopant": "Tl", "codopant": "Lu", "share": 50}, "added_cations_1e14_per_cm2": {"Lu": 3.63, "Tl": 3.63}, "method": "Learned potentials made this structure. NEP89 quenched the two films, and PET-MAD relaxed them, and then, with every mass set to 25 u, melted the middle of the stack at 5000 K, held it at 3200 K for 4.5 ps, cooled it to 1400 K in 9 ps and then to 100 K, and relaxed it. r²SCAN at 500 eV (PAW, Γ point, dipole correction) then relaxed it for up to 12 steps, towards 0.12 eV/Å. Atoms tagged 0 stayed where the potentials put them, and those tagged 2 moved as one body. The undoped stacks' and crystalline oxides' values were calculated beforehand in the DFT code, with the same PAW files. A threshold shift is the vacuum step of a blank, which is the same stack with a layer of HfO₂, less this stack's.", "check_against_measurements": "This method missed its check: for six elements, differences between mean shifts were 0.32 V off, where 0.25 was allowed and predicting no change gives 0.44. That supports a large change's direction, and not its size. The other quantities are unchecked. No measured shift was compared for Lu. No measured shift was compared for Tl.", "limits": "There is no silicon channel, gate metal or fixed charge, and the layer was put at the interface by hand. The potentials have no explicit long-range electrostatics. PET-MAD's energies favour large dipoles more than r²SCAN's do, so it probably exaggerates differences between layers. The slab's free faces can set its gap. The melt's height is fixed by an assumed volume for each oxide, which the added thickness mostly repeats.", "note": "This is one small glass. Its step scatters from glass to glass by 0.6 to 1.2 V, depending on the layer, so only the mean of many is a prediction. A state's shares are as the DFT code divides it among the atoms, and another division would give other shares.", "zero_of_the_shifts": "The blank only adds HfO₂ to HfO₂, which should shift nothing, yet its vacuum step lies 0.26 ± 0.05 V from that of the stack with no layer, for an unknown cause. So the zero of these shifts is unsure by about that much, and those from the blank were mostly more negative than the measured ones.", "threshold_shift_of_all_cells_V": {"mean": -0.734, "standard_error": 0.084, "cells": 125, "mean_from_the_stack_with_no_layer": -0.454}, "r2SCAN": {"vacuum_step_hafnia_less_silica_eV": -0.525, "slab_gap_eV": 3.995, "highest_filled_state_shares": {"O": 0.62, "Si": 0.02, "Hf": 0.02, "Lu": 0.01, "Tl": 0.32}, "lowest_empty_state_shares": {"O": 0.37, "Si": 0.02, "Hf": 0.11, "Lu": 0.02, "Tl": 0.47}, "threshold_shift_V": -0.271, "largest_force_left_eV_per_angstrom": 0.202, "dopants": {"Lu": {"effective_coordination_number": 5.34, "oxygen_bond_angstrom": 2.197, "share_of_its_oxygens_on_Si": 0.29, "share_of_its_oxygens_on_Hf": 0.81}, "Tl": {"effective_coordination_number": 2.98, "oxygen_bond_angstrom": 2.564, "share_of_its_oxygens_on_Si": 0.58, "share_of_its_oxygens_on_Hf": 0.5}}, "Si_O_Si_bridges": 44, "oxygens_on_one_Si": 8, "O_O_bonds": 0}, "structure_from_the_learned_potentials": {"cell_angstrom": [10.5, 10.5, 29.0], "elements": "O Si O O Si O O O Si O O O Si Si O O Si O O Si Si Si O O O O O O O Si Si O O Si O Si Si O Si O O O O O O O Si O O Si O Si O Si O Si O O O Si O O O Si O O Si Si O O O O O O Hf O O Hf O Hf O Hf O O Hf O O O O O O Hf O O Hf Hf O O Hf O Hf O O O O O O Hf Hf Hf O Hf O Hf Hf O Hf O O O O Hf O O O Hf Hf O O Hf O O O Hf O O Hf O O O Hf O O O Lu O Tl O O Tl Lu Tl Lu Lu O Tl O O O O", "tags": "1110100111100111100000000110110111001101000010001111101001101001000010112221222212112121221121211111221121111122211211221122122112221211122212211111111111111111", "positions_angstrom": [[0.669, 8.88, 12.269], [9.768, 9.63, 12.009], [5.925, 6.079, 9.133], [5.727, 4.44, 7.292], [2.045, 8.296, 11.616], [9.86, 3.636, 5.892], [4.069, 10.345, 7.631], [7.53, 7.759, 10.256], [0.581, 1.84, 11.847], [6.734, 3.728, 9.554], [6.159, 7.293, 12.337], [3.89, 1.062, 5.288], [5.192, 7.603, 6.076], [6.0, 0.832, 10.894], [0.694, 5.241, 10.295], [3.157, 5.875, 9.248], [1.549, 6.293, 9.349], [2.062, 2.992, 5.641], [9.553, 6.292, 6.05], [6.739, 4.906, 8.45], [4.602, 10.347, 6.086], [10.162, 10.208, 6.518], [0.714, 2.523, 7.828], [4.682, 3.587, 5.204], [3.867, 2.398, 7.547], [8.64, 8.977, 12.933], [2.105, 1.463, 12.314], [0.279, 1.008, 5.721], [8.829, 2.15, 9.037], [8.514, 8.668, 9.35], [3.622, 2.554, 5.927], [1.592, 7.726, 10.119], [7.291, 1.773, 11.197], [6.111, 8.161, 10.975], [6.201, 0.14, 6.253], [4.479, 6.776, 8.92], [9.328, 7.771, 16.199], [0.553, 1.611, 10.263], [4.22, 1.172, 8.573], [3.118, 1.159, 9.775], [7.399, 4.626, 5.316], [4.439, 8.884, 5.378], [8.222, 4.952, 7.763], [5.248, 6.187, 5.282], [5.647, 1.135, 9.327], [1.017, 6.368, 7.758], [5.783, 4.693, 5.699], [9.318, 7.638, 8.386], [7.994, 7.112, 15.483], [10.171, 4.707, 11.498], [2.997, 9.631, 11.447], [3.212, 0.713, 11.341], [10.028, 0.74, 12.455], [8.778, 4.847, 6.216], [4.697, 1.197, 11.821], [7.301, 9.563, 6.756], [8.658, 9.953, 5.977], [0.389, 3.397, 12.269], [2.748, 7.233, 12.561], [10.303, 7.266, 7.142], [6.249, 9.774, 11.193], [10.142, 0.188, 8.072], [4.367, 7.405, 7.447], [7.943, 2.876, 10.171], [7.586, 9.566, 8.358], [0.325, 8.695, 6.488], [10.347, 1.604, 8.84], [0.586, 2.57, 6.213], [8.865, 3.969, 10.892], [6.732, 8.081, 6.353], [9.378, 9.551, 10.415], [4.743, 7.91, 10.089], [8.785, 9.458, 21.782], [5.286, 6.736, 21.981], [1.787, 8.21, 23.366], [5.325, 0.281, 18.242], [3.528, 1.814, 23.79], [0.032, 0.373, 22.26], [5.279, 4.206, 21.784], [0.033, 5.622, 22.267], [8.675, 5.301, 17.977], [5.288, 8.209, 23.371], [1.523, 7.872, 18.064], [3.598, 5.509, 20.119], [7.034, 0.372, 22.268], [7.148, 0.177, 20.183], [7.032, 1.811, 23.796], [3.44, 3.248, 14.245], [0.036, 9.505, 23.734], [1.784, 6.735, 21.979], [8.784, 0.08, 18.017], [8.555, 4.152, 19.703], [1.782, 1.486, 21.974], [6.846, 3.014, 19.884], [8.78, 2.958, 23.371], [1.741, 9.183, 19.654], [3.404, 0.05, 20.195], [9.012, 7.956, 17.787], [4.652, 3.808, 15.754], [3.526, 5.136, 16.41], [1.78, 2.958, 23.368], [7.039, 9.505, 23.744], [10.482, 5.087, 20.059], [6.236, 4.985, 15.175], [3.535, 7.066, 23.79], [3.701, 2.062, 16.484], [3.858, 3.135, 19.4], [5.388, 4.481, 19.547], [0.03, 1.236, 18.128], [3.35, 6.72, 17.772], [0.032, 1.811, 23.792], [3.534, 5.622, 22.265], [8.785, 6.736, 21.98], [2.356, 1.735, 15.082], [2.044, 4.147, 19.694], [8.783, 1.489, 21.978], [10.477, 6.516, 18.448], [9.973, 9.093, 15.536], [3.538, 9.508, 23.742], [0.037, 7.063, 23.795], [9.108, 2.603, 18.544], [8.694, 9.192, 19.558], [5.291, 9.456, 21.785], [5.284, 1.485, 21.982], [7.07, 5.492, 20.186], [8.787, 8.209, 23.368], [7.033, 5.621, 22.269], [1.424, 2.444, 18.904], [10.415, 7.967, 19.929], [3.533, 0.372, 22.264], [7.023, 4.254, 23.745], [1.79, 9.457, 21.781], [0.103, 0.098, 19.998], [5.28, 2.96, 23.37], [6.941, 8.265, 19.429], [0.625, 1.595, 16.123], [5.339, 9.357, 19.673], [8.774, 4.208, 21.787], [7.037, 7.062, 23.796], [1.78, 4.207, 21.785], [6.936, 5.624, 16.916], [0.025, 4.254, 23.741], [3.529, 4.257, 23.742], [3.714, 8.219, 19.218], [1.59, 9.073, 16.18], [2.645, 10.356, 14.826], [4.221, 5.317, 12.163], [1.752, 10.388, 17.935], [5.401, 6.172, 18.055], [4.695, 8.921, 14.438], [3.417, 1.322, 18.476], [8.67, 0.541, 15.019], [8.056, 7.018, 13.277], [7.124, 1.479, 18.511], [6.083, 3.76, 17.495], [1.622, 5.636, 14.516], [3.296, 7.823, 16.14], [1.727, 5.412, 18.201], [0.034, 6.682, 16.27], [9.644, 5.834, 12.504]]}, "structure_after_r2SCAN": {"cell_angstrom": [10.5, 10.5, 29.0], "elements": "O Si O O Si O O O Si O O O Si Si O O Si O O Si Si Si O O O O O O O Si Si O O Si O Si Si O Si O O O O O O O Si O O Si O Si O Si O Si O O O Si O O O Si O O Si Si O O O O O O Hf O O Hf O Hf O Hf O O Hf O O O O O O Hf O O Hf Hf O O Hf O Hf O O O O O O Hf Hf Hf O Hf O Hf Hf O Hf O O O O Hf O O O Hf Hf O O Hf O O O Hf O O Hf O O O Hf O O O Lu O Tl O O Tl Lu Tl Lu Lu O Tl O O O O", "tags": "1110100111100111100000000110110111001101000010001111101001101001000010112221222212112121221121211111221121111122211211221122122112221211122212211111111111111111", "positions_angstrom": [[0.669, 8.884, 12.195], [9.778, 9.653, 11.975], [5.942, 6.103, 9.093], [5.727, 4.44, 7.292], [2.03, 8.257, 11.578], [9.86, 3.636, 5.892], [4.069, 10.345, 7.631], [7.549, 7.741, 10.263], [0.66, 1.863, 11.807], [6.762, 3.755, 9.57], [6.147, 7.41, 12.364], [3.89, 1.062, 5.288], [5.192, 7.603, 6.076], [6.032, 0.854, 10.853], [0.722, 5.216, 10.225], [3.166, 5.86, 9.192], [1.572, 6.288, 9.322], [2.062, 2.992, 5.641], [9.553, 6.292, 6.05], [6.739, 4.906, 8.45], [4.602, 10.347, 6.086], [10.162, 10.208, 6.518], [0.714, 2.523, 7.828], [4.682, 3.587, 5.204], [3.867, 2.398, 7.547], [8.64, 9.041, 12.887], [2.203, 1.529, 12.286], [0.279, 1.008, 5.721], [8.837, 2.154, 9.048], [8.514, 8.67, 9.353], [3.622, 2.554, 5.927], [1.614, 7.732, 10.056], [7.3, 1.804, 11.202], [6.126, 8.189, 10.97], [6.201, 0.14, 6.253], [4.479, 6.776, 8.92], [10.111, 8.291, 15.775], [0.616, 1.616, 10.228], [4.22, 1.172, 8.573], [3.14, 1.111, 9.776], [7.399, 4.626, 5.316], [4.439, 8.884, 5.378], [8.222, 4.952, 7.763], [5.248, 6.187, 5.282], [5.66, 1.192, 9.298], [1.017, 6.368, 7.758], [5.783, 4.693, 5.699], [9.318, 7.638, 8.386], [8.757, 7.496, 15.275], [10.238, 4.717, 11.459], [2.999, 9.591, 11.453], [3.255, 0.657, 11.337], [10.101, 0.767, 12.388], [8.778, 4.847, 6.216], [4.734, 1.158, 11.801], [7.301, 9.563, 6.756], [8.658, 9.953, 5.977], [0.472, 3.417, 12.218], [2.643, 7.117, 12.486], [10.303, 7.266, 7.142], [6.308, 9.801, 11.09], [10.142, 0.188, 8.072], [4.367, 7.405, 7.447], [7.97, 2.899, 10.187], [7.586, 9.566, 8.358], [0.325, 8.695, 6.488], [10.347, 1.604, 8.84], [0.586, 2.57, 6.213], [8.907, 3.973, 10.905], [6.732, 8.081, 6.353], [9.387, 9.584, 10.376], [4.759, 7.921, 10.072], [9.669, 9.972, 21.303], [6.17, 7.249, 21.502], [2.67, 8.723, 22.888], [6.198, 0.748, 17.702], [4.412, 2.327, 23.312], [0.916, 0.887, 21.782], [6.163, 4.72, 21.306], [0.916, 6.136, 21.789], [9.571, 5.783, 17.513], [6.172, 8.722, 22.893], [2.44, 8.296, 17.665], [4.45, 5.992, 19.632], [7.918, 0.885, 21.789], [8.006, 0.691, 19.699], [7.915, 2.325, 23.317], [4.283, 3.647, 13.734], [0.92, 10.018, 23.255], [2.668, 7.248, 21.5], [9.641, 0.578, 17.554], [9.449, 4.634, 19.246], [2.666, 1.999, 21.496], [7.721, 3.509, 19.398], [9.664, 3.472, 22.893], [2.633, 9.67, 19.194], [4.292, 0.549, 19.706], [9.944, 8.478, 17.386], [5.484, 4.23, 15.259], [4.4, 5.562, 15.947], [2.664, 3.471, 22.89], [7.923, 10.018, 23.266], [11.367, 5.596, 19.603], [7.088, 5.504, 14.643], [4.419, 7.579, 23.312], [4.5, 2.515, 15.957], [4.732, 3.624, 18.852], [6.253, 4.942, 19.138], [0.898, 1.714, 17.652], [4.235, 7.138, 17.358], [0.916, 2.324, 23.313], [4.417, 6.136, 21.787], [9.668, 7.249, 21.501], [3.12, 2.143, 14.565], [2.904, 4.61, 19.212], [9.666, 2.002, 21.5], [11.356, 7.027, 18.03], [10.65, 9.641, 15.081], [4.422, 10.021, 23.264], [0.921, 7.576, 23.316], [9.997, 3.096, 18.085], [9.565, 9.708, 19.111], [6.175, 9.969, 21.307], [6.168, 1.998, 21.503], [7.959, 5.974, 19.701], [9.67, 8.722, 22.89], [7.917, 6.134, 21.79], [2.301, 2.894, 18.458], [11.306, 8.461, 19.509], [4.417, 0.885, 21.786], [7.907, 4.767, 23.267], [2.674, 9.97, 21.303], [0.981, 0.592, 19.524], [6.164, 3.473, 22.892], [7.825, 8.763, 18.961], [1.457, 2.087, 15.668], [6.228, 9.857, 19.195], [9.658, 4.721, 21.309], [7.921, 7.575, 23.318], [2.664, 4.72, 21.306], [7.81, 5.986, 16.498], [0.909, 4.767, 23.263], [4.412, 4.77, 23.264], [4.627, 8.687, 18.772], [2.38, 9.39, 15.719], [3.48, 10.755, 14.476], [4.403, 5.377, 11.904], [2.595, 10.817, 17.441], [6.282, 6.547, 17.616], [5.743, 9.728, 14.612], [4.268, 1.784, 17.954], [9.162, 0.974, 14.884], [8.103, 6.987, 13.22], [7.982, 1.996, 17.986], [7.006, 4.107, 16.904], [1.879, 5.557, 14.378], [4.224, 8.306, 15.783], [2.563, 5.839, 17.698], [0.943, 7.33, 15.781], [9.762, 5.871, 12.441]]}, "run_times": ["melt and quench of 2 cells with the learned potential PET-MAD, 64 runs (160 atoms): 1,968 to 5,215 s each on 4 vCPUs (AMD EPYC, Intel Xeon).", "r²SCAN relaxation, 125 runs (160 atoms): 128 to 1,288 s each on 16 vCPUs (AMD EPYC, Intel Xeon).", "HSE06 single point, 4 runs (160 atoms): 514 to 918 s each on 16 vCPUs (AMD EPYC, Intel Xeon)."]}